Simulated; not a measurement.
{"molecule": "RhOF2", "what": "How difluorooxorhodium ionises, takes up an electron and breaks into ions, in the gas", "formula": "F2ORh", "about": "Each species is calculated as one molecule in vacuum, in its lowest form found. Molecules are chosen to fill series, and some have never been made.", "series": ["The ions of MOF2, in the gas", "The ions of Rh(O)X2, in the gas", "The ions of RhOFₙ, in the gas", "Ions by the loss of O from MOF2, in the gas", "Ions by the loss of O from Rh(O)X2, in the gas", "Ions by the loss of O from RhOFₙ, in the gas", "Ions by the loss of F from MOF2, in the gas", "Ions by the loss of X from Rh(O)X2, in the gas"], "method": {"program": "PySCF 2.15.1, with density fitting. Our own code converges most of its orbitals, by direct minimisation, moves the atoms, and does some of its sums in a faster order.", "structures": "Relaxed in ωB97X-D3(BJ) and def2-TZVP (def2-SVP on C and H past 12 atoms), with core potentials beyond Kr, and with diffuse s and p functions for an anion. Differences of its forces gave the harmonic vibrations. Hirshfeld's charges and spins rest on spherical, spin-restricted Hartree–Fock atoms in their ground configurations, with fractional fillings.", "search": "A neutral's shapes, conformers and spins were searched with the learned potential OrbMol-v2, and then with DFT. Each ion was relaxed in its likely spins, first in def2-SVP, from the neutral's structure, from forms that the potential proposed and, with up to 8 atoms, from stretched and bent ones. It's the lowest form that any start reached, even if its bonds changed. Other isomers weren't searched for, and may lie lower.", "energies": "Differences of single points on those structures, with all electrons and scalar relativity (X2C), in x2c-TZVPPall with diffuse s, p and d functions (on H, x2c-TZVPall with a diffuse s). Each electronic state is the lowest found in ωB97X-D3(BJ), and the other methods start from it. Open shells are unrestricted, and so is a singlet where that was found to lower it. The main method is ωB97M-V, whose VV10 term is added after convergence, and B2GP-PLYP is a double hybrid. Each species has the spin that is lowest in ωB97M-V, unless all three other functionals put another lower. PBE0, and r²SCAN more so, tend to spread a hole or an extra electron too widely, which makes such ions too stable. An anion counts only if it holds its electron, in ωB97M-V and at its own structure, since the energy of one that doesn't depends on the basis.", "CCSD(T)": "On BHandHLYP's determinant of the same state, in x2c-QZVPPall with diffuse s to f functions (on H, x2c-TZVPPall with diffuse s and p). The empty orbitals are cut to the natural ones with fillings over about 10⁻⁴, and MP2 adds the rest. The valence is correlated, with the outer core of groups 1 to 12 and the filled d shell of groups 13 and 14. It isn't extrapolated to a complete basis.", "shared_terms": "Every method's value includes the same spin–orbit shift, from two-component X2C with Boettger's screening, in a split-valence basis, with 30% exact and 70% non-collinear Slater exchange, whose spin part is scaled where a transition metal's spin would otherwise change. In tests that scaling itself lowered a state by up to 0.14 eV (2% of an ionisation energy), and which states had it isn't recorded. The shift can also miss much of a degenerate level's lowering, which matters most in small radicals of heavy metals. Adiabatic values and thresholds are for 0 K, with the same unscaled zero-point energies. Vertical ones have none. An affinity is positive where the anion lies below the neutral.", "neutrals_whose_search_was_refined_in_PBE0-D3(BJ)_in_dft": ["RhF2"]}, "checks_against_measurements": ["On 24 measured vertical ionisation energies of transition metals' compounds (d⁰ and d¹⁰ halides and oxides, metallocenes and two carbonyls), ωB97M-V is off by a mean of 0.22 eV (2.3%), which passes the limit of 5% that was set beforehand, as do its trends. It had no case like this one, so this counts as unchecked.", "On 23 measured adiabatic ionisation energies of transition metals' compounds (small oxides, carbonyls, Cp compounds and three monofluorides), ωB97M-V is off by a mean of 0.22 eV (2.9%), which passes the limit of 5% that was set beforehand, as do its trends. It had no case like this one, so this counts as unchecked.", "On 36 measured adiabatic electron affinities of transition metals' compounds (mostly oxides and carbonyls, with only two halides), ωB97M-V is off by a mean of 0.20 eV (9.8%), which passes the limit of 12% that was set beforehand, as do its trends. It had no case like this one, so this counts as unchecked.", "On 14 measured vertical detachment energies (two thirds of them of metal halides' closed-shell anions), ωB97M-V is off by a mean of 0.13 eV (2.7%), but that is too few to judge. It gave no value for 1 more. Its mean signed error is -2.0%, and its largest is 0.22 eV. Its differences between related molecules are 17% off, and 5 of the 5 that are clearly not zero have the right sign. The other methods' mean errors are PBE0-D3(BJ) 11.1% on 14, r²SCAN-D4 15.0% on 14, B2GP-PLYP-D3(BJ) 5.4% on 14, CCSD(T) 1.2% on 14.", "On 16 measured thresholds of dissociative ionisation (of halomethanes, three hydrides and three carbonyls), ωB97M-V is off by a mean of 0.25 eV (2.1%), which passes the limit of 3% that was set beforehand, as do its trends. It had no case like this one, so this counts as unchecked.", "Vertical affinities and the other thresholds have no check of their own."], "check_of_the_search": "120 of these molecules, of up to 25 atoms, were drawn at random and calculated again from other starts, with twice the search. Of 63 main-group ones, 59 kept their ionisation energies and adiabatic affinity within 0.05 eV (about 0.5% of an ionisation energy), and in 1 a value changed by over 0.2 eV or only one search found the ion. Of 57 with a transition metal, 54 kept their ionisation energies and adiabatic affinity within 0.05 eV (about 0.5% of an ionisation energy), and in none a value changed by over 0.2 eV or only one search found the ion.", "check_in_a_second_code": "Psi4 1.11 repeated ωB97M-V's single points for 56 small molecules drawn at random, from its own first guess and with no search for the electronic state. Of 99 adiabatic ionisation energies and affinities, 88 agree within 0.02 eV (about 0.2% of an ionisation energy, or 1% of an affinity), and 9 differ by over 0.1 eV. In 8 of those Psi4's total energies are the higher, as they would be if it stopped in a higher state. The median difference is 0.3 meV. ", "doubts": ["Some of these results are doubtful; see the notes after them."], "ionisation": {"vertical_ionisation_energy": {"eV": {"ωB97M-V": 11.68, "PBE0-D3(BJ)": 11.48, "r²SCAN-D4": 11.14, "B2GP-PLYP-D3(BJ)": 11.83, "CCSD(T)": 11.59}, "agreement": "They agree on its sign, and span 0.69 eV (6% of ωB97M-V's).", "of_which_eV": {"spin–orbit": -0.06}}, "adiabatic_ionisation_energy": {"eV": {"ωB97M-V": 11.48, "PBE0-D3(BJ)": 11.39, "r²SCAN-D4": 11.06, "B2GP-PLYP-D3(BJ)": 10.98, "CCSD(T)": 11.18}, "agreement": "They agree on its sign, and span 0.50 eV (4% of ωB97M-V's).", "of_which_eV": {"zero-point": 0.02, "spin–orbit": -0.01}}, "the_ion's_relaxation_from_the_neutral's_structure_in_ωB97M-V_eV": -0.26, "the_orbital_that_is_emptied_in_ωB97M-V": {"percent_on": {"Rh 4d": 72, "F 2p": 16, "Rh 5s": 8}, "rms_radius_Å": 1.2, "without_that_electron_it_is_a": "triplet"}}, "attachment": {"vertical_electron_affinity": {"eV": {"ωB97M-V": 2.6, "PBE0-D3(BJ)": 2.4, "r²SCAN-D4": 2.11, "B2GP-PLYP-D3(BJ)": 2.23, "CCSD(T)": 2.43}, "agreement": "They agree on its sign, and span 0.49 eV (19% of ωB97M-V's).", "of_which_eV": {"spin–orbit": 0.05}}, "adiabatic_electron_affinity": {"eV": {"ωB97M-V": 3.28, "PBE0-D3(BJ)": 3.1, "r²SCAN-D4": 2.92, "B2GP-PLYP-D3(BJ)": 3.01, "CCSD(T)": 3.14}, "agreement": "They agree on its sign, and span 0.36 eV (11% of ωB97M-V's).", "of_which_eV": {"zero-point": 0.03, "spin–orbit": 0.01}}, "anion's_vertical_detachment_energy": {"eV": {"ωB97M-V": 4.06, "PBE0-D3(BJ)": 3.87, "r²SCAN-D4": 3.54, "B2GP-PLYP-D3(BJ)": 4.7, "CCSD(T)": 3.9}, "agreement": "They agree on its sign, and span 1.16 eV (29% of ωB97M-V's).", "of_which_eV": {"spin–orbit": -0.03}}, "the_ion's_relaxation_from_the_neutral's_structure_in_ωB97M-V_eV": -0.69, "the_extra_electron's_orbital_in_the_relaxed_anion_in_ωB97M-V": {"percent_on": {"Rh 4d": 53, "O 2p": 27, "F 2p": 14, "Rh 5s": 4}, "rms_radius_Å": 1.4, "without_that_electron_it_is_a": "doublet"}}, "breaking": {"a_threshold_is": "The least energy that an electron has to bring, for two parts at rest in their lowest forms. An ion can appear later than that, since no barrier or rate of breaking is calculated, and attachment happens only at the molecule's resonances, which aren't calculated either. A negative threshold means that the step gives out energy. To break a bond into neutrals or an ion pair, an electron usually has to excite the molecule first, which can take several eV more than the energy given. Only the breaks that are listed were calculated, and another, such as one within a ligand or the loss of H2 or HX, may need less.", "breaks": [{"parts": [{"species": "RhF2", "name": "rhodium difluoride", "spins": {"RhF2": "quartet", "RhF2⁺": "triplet", "RhF2⁻": "triplet"}, "in_ωB97M-V_eV": {"adiabatic ionisation energy": 10.78, "adiabatic electron affinity": 2.51}}, {"species": "O", "name": "oxygen atom", "spins": {"O": "triplet", "O⁺": "quartet", "O⁻": "doublet"}, "in_ωB97M-V_eV": {"adiabatic ionisation energy": 13.79, "adiabatic electron affinity": 1.47}}], "thresholds": [{"bond dissociation energy at 0 K": "RhOF2 → RhF2 + O", "eV": {"ωB97M-V": 2.79, "PBE0-D3(BJ)": 3.02, "r²SCAN-D4": 3.79, "B2GP-PLYP-D3(BJ)": 3.47, "CCSD(T)": 3.27}, "agreement": "They agree on its sign, and span 1.00 eV (36% of ωB97M-V's).", "of_which_eV": {"zero-point": -0.08, "spin–orbit": -0.01}}, {"dissociative ionisation": "e⁻ + RhOF2 → RhF2⁺ + O + 2 e⁻", "eV": {"ωB97M-V": 13.57, "PBE0-D3(BJ)": 13.71, "r²SCAN-D4": 14.29, "B2GP-PLYP-D3(BJ)": 14.23, "CCSD(T)": 14.09}, "agreement": "They agree on its sign, and span 0.72 eV (5% of ωB97M-V's).", "of_which_eV": {"zero-point": -0.06, "spin–orbit": -0.03}, "dissociation_energy_of_RhOF2⁺_into_these_in_ωB97M-V_eV": 2.09}, {"dissociative ionisation": "e⁻ + RhOF2 → RhF2 + O⁺ + 2 e⁻", "eV": {"ωB97M-V": 16.57, "PBE0-D3(BJ)": 16.85, "r²SCAN-D4": 17.48, "B2GP-PLYP-D3(BJ)": 17.12, "CCSD(T)": 16.77}, "agreement": "They agree on its sign, and span 0.91 eV (5% of ωB97M-V's).", "of_which_eV": {"zero-point": -0.08, "spin–orbit": -0.01}, "dissociation_energy_of_RhOF2⁺_into_these_in_ωB97M-V_eV": 5.09}, {"dissociative attachment": "e⁻ + RhOF2 → RhF2⁻ + O", "eV": {"ωB97M-V": 0.28, "PBE0-D3(BJ)": 0.6, "r²SCAN-D4": 1.24, "B2GP-PLYP-D3(BJ)": 0.83, "CCSD(T)": 0.61}, "agreement": "They agree on its sign, and span 0.96 eV (343% of ωB97M-V's).", "of_which_eV": {"zero-point": -0.1, "spin–orbit": -0.04}, "dissociation_energy_of_RhOF2⁻_into_these_in_ωB97M-V_eV": 3.56}, {"dissociative attachment": "e⁻ + RhOF2 → RhF2 + O⁻", "eV": {"ωB97M-V": 1.32, "PBE0-D3(BJ)": 1.66, "r²SCAN-D4": 2.3, "B2GP-PLYP-D3(BJ)": 2.09, "CCSD(T)": 1.88}, "agreement": "They agree on its sign, and span 0.98 eV (74% of ωB97M-V's).", "of_which_eV": {"zero-point": -0.08, "spin–orbit": -0.01}, "dissociation_energy_of_RhOF2⁻_into_these_in_ωB97M-V_eV": 4.59}, {"ion pair": "e⁻ + RhOF2 → RhF2⁺ + O⁻ + e⁻", "eV": {"ωB97M-V": 12.1, "PBE0-D3(BJ)": 12.34, "r²SCAN-D4": 12.8, "B2GP-PLYP-D3(BJ)": 12.86, "CCSD(T)": 12.7}, "agreement": "They agree on its sign, and span 0.76 eV (6% of ωB97M-V's).", "of_which_eV": {"zero-point": -0.06, "spin–orbit": -0.03}}]}, {"parts": [{"species": "RhOF", "name": "fluorooxorhodium", "spins": {"RhOF": "triplet", "RhOF⁺": "doublet", "RhOF⁻": "quartet"}, "in_ωB97M-V_eV": {"adiabatic ionisation energy": 10.32, "adiabatic electron affinity": 2.69}}, {"species": "F", "name": "fluorine atom", "spins": {"F": "doublet", "F⁺": "triplet", "F⁻": "singlet"}, "in_ωB97M-V_eV": {"adiabatic ionisation energy": 17.43, "adiabatic electron affinity": 3.34}}], "thresholds": [{"bond dissociation energy at 0 K": "RhOF2 → RhOF + F", "eV": {"ωB97M-V": 3.16, "PBE0-D3(BJ)": 3.31, "r²SCAN-D4": 3.88, "B2GP-PLYP-D3(BJ)": 3.5, "CCSD(T)": 3.46}, "agreement": "They agree on its sign, and span 0.72 eV (23% of ωB97M-V's).", "of_which_eV": {"zero-point": -0.07, "spin–orbit": -0.12}}, {"dissociative ionisation": "e⁻ + RhOF2 → RhOF⁺ + F + 2 e⁻", "eV": {"ωB97M-V": 13.48, "PBE0-D3(BJ)": 13.53, "r²SCAN-D4": 13.87, "B2GP-PLYP-D3(BJ)": 13.86, "CCSD(T)": 13.58}, "agreement": "They agree on its sign, and span 0.39 eV (3% of ωB97M-V's).", "of_which_eV": {"zero-point": -0.05, "spin–orbit": -0.01}, "dissociation_energy_of_RhOF2⁺_into_these_in_ωB97M-V_eV": 2.0}, {"dissociative ionisation": "e⁻ + RhOF2 → RhOF + F⁺ + 2 e⁻", "eV": {"ωB97M-V": 20.59, "PBE0-D3(BJ)": 20.74, "r²SCAN-D4": 21.4, "B2GP-PLYP-D3(BJ)": 20.87, "CCSD(T)": 20.79}, "agreement": "They agree on its sign, and span 0.81 eV (4% of ωB97M-V's).", "of_which_eV": {"zero-point": -0.07, "spin–orbit": -0.12}, "dissociation_energy_of_RhOF2⁺_into_these_in_ωB97M-V_eV": 9.11}, {"dissociative attachment": "e⁻ + RhOF2 → RhOF⁻ + F", "eV": {"ωB97M-V": 0.48, "PBE0-D3(BJ)": 0.63, "r²SCAN-D4": 1.18, "B2GP-PLYP-D3(BJ)": 0.79, "CCSD(T)": 0.73}, "agreement": "They agree on its sign, and span 0.70 eV (146% of ωB97M-V's).", "of_which_eV": {"zero-point": -0.08, "spin–orbit": 0.0}, "dissociation_energy_of_RhOF2⁻_into_these_in_ωB97M-V_eV": 3.75}, {"dissociative attachment": "e⁻ + RhOF2 → RhOF + F⁻", "eV": {"ωB97M-V": -0.17, "PBE0-D3(BJ)": 0.09, "r²SCAN-D4": 0.59, "B2GP-PLYP-D3(BJ)": 0.15, "CCSD(T)": 0.12}, "agreement": "They disagree on its sign, and span 0.76 eV (447% of ωB97M-V's).", "of_which_eV": {"zero-point": -0.07, "spin–orbit": -0.12}, "dissociation_energy_of_RhOF2⁻_into_these_in_ωB97M-V_eV": 3.1}, {"ion pair": "e⁻ + RhOF2 → RhOF⁺ + F⁻ + e⁻", "eV": {"ωB97M-V": 10.14, "PBE0-D3(BJ)": 10.31, "r²SCAN-D4": 10.59, "B2GP-PLYP-D3(BJ)": 10.5, "CCSD(T)": 10.24}, "agreement": "They agree on its sign, and span 0.45 eV (4% of ωB97M-V's).", "of_which_eV": {"zero-point": -0.05, "spin–orbit": -0.01}}]}], "notes": ["In ωB97M-V the lowest dissociative ionisation here is e⁻ + RhOF2 → RhOF⁺ + F + 2 e⁻, at 13.48 eV. It's the lowest in the other methods too.", "In ωB97M-V the lowest dissociative attachment here is e⁻ + RhOF2 → RhOF + F⁻, at -0.17 eV. It's the lowest in the other methods too."]}, "structures": [{"species": "RhOF2", "spin": "doublet", "⟨S²⟩_in_ωB97M-V": 0.76, "spins_relaxed": ["doublet", "quartet", "sextet"], "electronic_energies_of_other_low_spins_over_this_one_eV": {"quartet": {"ωB97M-V": 0.54, "PBE0-D3(BJ)": 0.47, "r²SCAN-D4": 0.37, "B2GP-PLYP-D3(BJ)": 1.01}}, "starts_relaxed": {"by the learned potential": 42, "by DFT": 15}, "in_ωB97X-D3(BJ)": {"parts": [{"part": "Rh", "count": 1, "Hirshfeld_charge_e": 0.74, "Hirshfeld_spin": 0.56}, {"part": "O", "count": 1, "distances_Å": {"Rh–O": 1.613}, "Hirshfeld_charge_e": -0.19, "Hirshfeld_spin": 0.41}, {"part": "F", "count": 2, "distances_Å": {"Rh–F": 1.843}, "Hirshfeld_charge_e": -0.28, "Hirshfeld_spin": 0.02}], "angles_degrees": {"F–Rh–F": [107], "F–Rh–O": [126, 127]}, "zero_point_energy_eV": 0.18, "harmonic_wavenumbers_cm⁻¹": "146 160 215 642 651 1095", "atoms_Å": "Rh 0.000 0.000 0.000; O 0.329 0.956 -1.257; F 1.140 -0.429 1.383; F -1.592 -0.867 0.329"}}, {"species": "RhOF2⁺", "spin": "singlet", "spins_relaxed": ["singlet", "triplet", "quintet"], "electronic_energies_of_other_low_spins_over_this_one_eV": {"triplet": {"ωB97M-V": 0.1, "PBE0-D3(BJ)": -0.01, "r²SCAN-D4": 0.03, "B2GP-PLYP-D3(BJ)": 0.84}, "quintet": {"ωB97M-V": 0.58, "PBE0-D3(BJ)": 0.41, "r²SCAN-D4": 0.45, "B2GP-PLYP-D3(BJ)": 1.59}}, "starts_relaxed": {"by the learned potential": 60, "by DFT": 24}, "in_ωB97X-D3(BJ)": {"parts": [{"part": "Rh", "count": 1, "Hirshfeld_charge_e": 1.14}, {"part": "O", "count": 1, "distances_Å": {"Rh–O": 1.56}, "Hirshfeld_charge_e": 0.07}, {"part": "F", "count": 2, "distances_Å": {"Rh–F": 1.78}, "Hirshfeld_charge_e": -0.1}], "angles_degrees": {"F–Rh–F": [97], "F–Rh–O": [132]}, "zero_point_energy_eV": 0.199, "harmonic_wavenumbers_cm⁻¹": "129 198 215 713 763 1197", "atoms_Å": "Rh 0.000 0.000 0.000; O 0.335 0.858 -1.259; F 0.981 -0.468 1.410; F -1.489 -0.836 0.503"}}, {"species": "RhOF2⁻", "spin": "triplet", "⟨S²⟩_in_ωB97M-V": 2.01, "spins_relaxed": ["singlet", "triplet", "quintet"], "electronic_energies_of_other_low_spins_over_this_one_eV": {"singlet": {"ωB97M-V": 0.28, "PBE0-D3(BJ)": 0.26, "r²SCAN-D4": 0.25, "B2GP-PLYP-D3(BJ)": 0.32, "note": "This is a mixture of spins (⟨S²⟩ is 1.01 in ωB97M-V), so the pure singlet's gap may differ much. It's probably about twice as large."}}, "starts_relaxed": {"by the learned potential": 60, "by DFT": 25}, "in_ωB97X-D3(BJ)": {"parts": [{"part": "Rh", "count": 1, "Hirshfeld_charge_e": 0.36, "Hirshfeld_spin": 1.25}, {"part": "O", "count": 1, "distances_Å": {"Rh–O": 1.703}, "Hirshfeld_charge_e": -0.46, "Hirshfeld_spin": 0.61}, {"part": "F", "count": 1, "distances_Å": {"Rh–F": 1.949}, "Hirshfeld_charge_e": -0.42, "Hirshfeld_spin": 0.03}, {"part": "F", "count": 1, "distances_Å": {"Rh–F": 1.974}, "Hirshfeld_charge_e": -0.47, "Hirshfeld_spin": 0.1}], "angles_degrees": {"F–Rh–F": [97], "F–Rh–O": [109, 154]}, "zero_point_energy_eV": 0.152, "harmonic_wavenumbers_cm⁻¹": "127 192 206 486 506 928", "atoms_Å": "Rh 0.000 0.000 0.000; O 0.728 1.114 -1.063; F 1.182 -0.261 1.528; F -1.427 -1.231 0.587"}}], "notes_on_the_results": {"doubts": ["ωB97M-V is 0.60 eV from CCSD(T) for e⁻ + RhOF2 → RhF2⁺ + O⁻ + e⁻ (and over 0.35 eV for 3 more thresholds), so the main value is unsure.", "CCSD(T) is unsure, since its triples move it by 0.99 eV for e⁻ + RhOF2 → RhF2 + O⁺ + 2 e⁻ (and over 0.6 eV for 4 more thresholds).", "The double hybrid lies 0.64 eV outside the other functionals' range for the anion's vertical detachment energy. Either side may be wrong, as where one determinant describes a species badly.", "The triplet of RhOF2⁺ lies too close to its singlet to be sure of its spin.", "In the reference determinant of B2GP-PLYP-D3(BJ), RhOF⁺ is a mixture of spins (⟨S²⟩ is 1.04, against 0.75 for a pure doublet), which makes B2GP-PLYP-D3(BJ) less sure.", "In ωB97M-V, RhOF2⁻ at the neutral's structure is a mixture of spins (⟨S²⟩ is 0.16, against 0.00 for a pure singlet), and no energy is corrected for that.", "In the reference determinant of CCSD(T), RhOF2 at the anion's structure is a mixture of spins (⟨S²⟩ is 1.32, against 0.75 for a pure doublet), which makes CCSD(T) and B2GP-PLYP-D3(BJ) less sure.", "In B2GP-PLYP-D3(BJ), RhOF2 at the anion's structure slid away from the electronic state that it started in."]}, "run_times": ["search over shapes, conformers and spins, with the learned potential OrbMol-v2, 2 runs (3 to 4 atoms): 14 to 27 s each on 4 vCPUs (AMD EPYC).", "ωB97X-D3(BJ) relaxations of a neutral species, with its vibrations, and its single points in four functionals and with spin–orbit coupling, and its ions at that structure, its Hartree–Fock orbitals and its dipole in small fields, in PySCF, 5 runs (1 to 4 atoms): 14 to 1,209 s each on 4 vCPUs (AMD EPYC).", "CCSD(T) in a quadruple-zeta basis, in PySCF, 6 runs (4 atoms): 78 to 695 s each on 16 vCPUs (AMD EPYC, Intel Xeon).", "search over the ions' shapes, conformers and spins, with the learned potential OrbMol-v2, 3 runs (3 to 4 atoms): 24 to 44 s each on 4 vCPUs (AMD EPYC).", "ωB97X-D3(BJ) relaxations of a cation, with its vibrations, and its single points in four functionals and with spin–orbit coupling, in PySCF, 5 runs (1 to 4 atoms): 7 to 864 s each on 4 vCPUs (AMD EPYC, Intel Xeon).", "ωB97X-D3(BJ) relaxations of an anion, with its vibrations, and its single points in four functionals and with spin–orbit coupling, in PySCF, 5 runs (1 to 4 atoms): 10 to 1,207 s each on 4 vCPUs (AMD EPYC, Intel Xeon).", "CCSD(T) in a quadruple-zeta basis, in PySCF, 12 runs (3 atoms): 128 to 379 s each on 8 vCPUs (AMD EPYC, Intel Xeon).", "CCSD(T) in a quadruple-zeta basis, in PySCF, 6 runs (1 atoms): 5 to 10 s each on 4 vCPUs (AMD EPYC).", "a repeat of two charges' ωB97M-V single points, for the orbital between them, in PySCF (4 atoms): 40 s on 4 vCPUs (AMD EPYC)."]}